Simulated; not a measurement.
{"fragment": "N", "formula": "N", "covered_by": "dmbd*, 2 in the cell, or 1.3 a nm²", "abbreviations": {"dmbd": "2,3-dimethylbutadiene, C6H10"}, "face": "Ru(0001)", "about": "Part of a network of reactions for the thermal atomic layer deposition of Ru on itself. The slab was cut from the crystal at rev-vdW-DF2's lattice (a = 2.711, c = 4.276 Å), and is 6.4 Å thick, with its lowest 50% of atoms held. In rev-vdW-DF2's tests of this slab with Cl, CO and an adatom, a finer k-mesh than the energies' moved an energy of adsorption by up to 0.01 eV (0.5%), a wider cell (where the site was the same) by 0.01 eV (0.6%), and more held layers by 0.07 eV (3.3%), where the percentages are of those energies' mean size.", "method": "Plane-wave PAW DFT in our DFT code. rev-vdW-DF2 made the structures and vibrations, from starts that learned potentials proposed, and r²SCAN+rVV10, optB88-vdW and RPBE are single points on those structures. optB88-vdW is close kin to rev-vdW-DF2, so their agreement shows little. RPBE has no dispersion, so it binds large fragments too weakly, to the slab and to each other. A star marks what is adsorbed. Energies are electronic, with no zero-point energy unless they say so. PET-MAD ran with D3 dispersion. The slab is Ru100, with its lowest 50 atoms held, in a cell of 1.59 nm² by 25 Å, with a dipole correction. Its k-mesh is 2×2 shifted for structures and 3×3 shifted for energies, which are extrapolated from a Gaussian smearing of 0.2 eV. Each energy had a search for lower electronic states. rev-vdW-DF2's also tested for a magnet, and the other methods have spin only where it found one. In a bond or a structure the slab's atoms are marked (s) and the layer's (l), and z is from the slab's highest atom under the layer alone. Atoms count as bonded within 1.22 times the sum of their covalent radii plus 0.1 Å, and hollows of different stacking aren't told apart. Wavenumbers are with the slab held still, so by the reduced mass the stretch of a bond to one of its atoms is too low, by up to about half where that atom is much the lighter. The layer is held still too, so the stretch of a heavy atom's bond to one of its light atoms can be several times too low. The layer's copies are spectators, and whatever the equation names is added to them. Every structure has that same count, which stay whole on the slab but are arranged anew, and its energy is taken against the layer alone, as its own search arranged it, which needn't be the lowest way. What is added can squeeze the spectators into the rest of a small cell, which can cost more than on a wide face at this coverage. Only a metal atom that is added, bare or in a complex, may bond to spectators, and not if one of its ligands is their like. Any other bond to one counts as another species, and so as another step. Whether such a layer would form, or last at a process's temperature, isn't tested here.", "the_layer_alone_in_rev-vdW-DF2": {"copies_by_their_bonds": {"C to 1 Ru (×2); C to 2 Ru; C to 3 Ru; H to 1 Ru (×2)": 1, "C to 1 Ru (×3); C to 3 Ru": 1}}, "known_errors": ["Against 9 binding energies of H, O and small molecules on Ru, Rh and Ir, derived from measurements, the mean absolute error was 0.33 eV (29% of the mean size) in rev-vdW-DF2, 0.49 (43%) in r²SCAN+rVV10, 0.33 (29%) in optB88-vdW and 0.29 (25%) in RPBE. In rev-vdW-DF2, all of them were too strong. RPBE's error is mostly that of NH₃ and two alkanes, which it binds too weakly or not at all. In rev-vdW-DF2, 7 differences between them of over 0.2 eV (0.61 on average) were 25% off, and 100% had the right sign. So rev-vdW-DF2 missed our pass mark (0.2 eV and 25%, with differences under 50% off and 85% right in sign). Trends between faces are barely tested. No measured case had a halogen, a precursor or a large ligand, or was on Mo or a compound.", "That check is of clean faces. Among spectators only two values were checked, water's binding among O on Ru and CO's barrier to burning among O on Rh (with 0.44 of a layer, against the measured 0.5), and the mean absolute error was 0.18 eV (20% of the mean size) in rev-vdW-DF2, 0.33 (37%) in r²SCAN+rVV10, 0.18 (21%) in optB88-vdW and 0.27 (30%) in RPBE. These are too few for a pass.", "A lower arrangement may exist. A fragment that is no step's reactant has seldom had such a start.", "Of 161 random states and tops on covered faces, a search twice as long from another seed found one lower by over 0.1 eV for 29 (18%), by 1.12 eV at most, and only a higher one for 25. It found one for 1 of the 2 that had none.", "In 14 random cases with no spin in the narrower cells, VASP's r²SCAN+rVV10 gave the saddles' heights over their two ends within 0.008 eV of this program's on average (1.0% of their mean size), and 0.04 eV at worst."], "search": "The learned potential PET-MAD relaxed 73 starts, and then 32 changes to the lowest. Some were set aside, as a spectator broke up (7 starts). Another learned potential relaxed the lowest again. DFT relaxed 4 of the proposed structures.", "reaction": "NH3(g) → N* + 1.5 H2(g)", "its_energy_eV": {"covered": {"rev-vdW-DF2": -0.42, "r²SCAN+rVV10": -0.42, "optB88-vdW": -0.43, "RPBE": 0.01, "range": "0.44 eV, 138% of their mean size (0.01 eV without RPBE)", "signs": "too near zero to tell"}, "clean": {"rev-vdW-DF2": -0.37, "r²SCAN+rVV10": -0.38, "optB88-vdW": -0.38, "RPBE": 0.05}}, "rise_from_the_clean_face_eV": {"rev-vdW-DF2": -0.05, "r²SCAN+rVV10": -0.04, "optB88-vdW": -0.06, "RPBE": -0.05, "range": "0.02 eV, of values near zero (0.02 eV without RPBE)", "signs": "agree"}, "in_rev-vdW-DF2": {"bonded": "N to 3 Ru", "bonded_on_the_clean_face": "N to 3 Ru", "bonds_to_the_slab_Å": {"N1–Ru(s)": [1.92, 1.92, 1.92]}, "bader_charge_e": -0.89, "work_function_eV": {"the_layer_alone": 4.05, "with_it": 4.08}, "wavenumbers_cm-1": "475 480 540", "to_the_nearest_spectators_Å": ["N1–H(l) 4.33", "N1–H(l) 5.12"], "structure_Å": "N1 0.00 0.00 0.95; Ru(s) -1.43 -0.82 -0.04; Ru(s) 1.42 -0.82 -0.04; Ru(s) 0.00 1.64 -0.05; H(l) -3.15 2.33 2.80; H(l) 4.80 -1.26 2.20"}, "notes": ["Some of the clean face's values are from a cell of another width."], "run_times": ["a search for a fragment's layers with the learned potential PET-MAD (212 atoms): 4,407 s on 16 vCPUs (AMD EPYC).", "anneals by molecular dynamics, and relaxations with a learned potential, and not DFT (132 atoms): 113 s on one shared H100.", "relaxations with a learned potential, and not DFT, 2 runs (132 to 133 atoms): 1 s each on one shared H100.", "rev-vdW-DF2 relaxation of a slab in our DFT code, 8 runs (132 to 133 atoms): 158 to 2,075 s each on 16 vCPUs (AMD EPYC, Intel Xeon).", "a run of our DFT code that needed more memory (132 atoms): 815 s on 16 vCPUs (AMD EPYC).", "rev-vdW-DF2 single point on a slab in our DFT code, with a search for lower electronic states (132 atoms): 463 s on 32 vCPUs (AMD EPYC).", "a search for a fragment's poses with the learned potential PET-MAD (101 atoms): 87 s on 16 vCPUs (Intel Xeon).", "a search for a fragment's poses among spectators with the learned potential PET-MAD (133 atoms): 320 s on 16 vCPUs (AMD EPYC).", "r²SCAN+rVV10 single point on a slab in our DFT code, with a search for lower electronic states, 2 runs (132 to 133 atoms): 349 to 855 s each on 16 vCPUs (AMD EPYC, Intel Xeon).", "optB88-vdW single point on a slab in our DFT code, with a search for lower electronic states, 2 runs (132 to 133 atoms): 102 to 158 s each on 16 vCPUs (AMD EPYC, Intel Xeon).", "RPBE single point on a slab in our DFT code, with a search for lower electronic states, 2 runs (132 to 133 atoms): 103 to 298 s each on 16 vCPUs (AMD EPYC, Intel Xeon).", "rev-vdW-DF2 single point on a slab in our DFT code, with a search for lower electronic states, 2 runs (132 to 133 atoms): 83 to 2,641 s each on 16 vCPUs (AMD EPYC, Intel Xeon).", "rev-vdW-DF2 force constants of an adsorbate by finite differences in our DFT code (133 atoms): 360 s on 16 vCPUs (Intel Xeon)."]}